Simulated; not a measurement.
{"formula": "Sc2FeIr9", "space_group": "P4/mmm", "property": "orbital make-up of the electronic states", "method": {"name": "r²SCAN, with Löwdin's projections of the states", "program": "our DFT code", "known_error": "In our tests on 61 crystals, our DFT code and VASP agreed within 0.05 eV on a centre and 1 point on a share nine times in ten, but another choice of orbitals often changes a share by 10 to 60% of itself, and typically moves a centre by 0.1 eV, or by 0.3 for an early metal's d and 0.7 for a metal's p."}, "notes": ["Our DFT code projects the states on free atoms' orbitals, made orthogonal by Löwdin's method, and our own script averages over energy, so counts and shares are approximate.", "A shell's centre is the mean energy of the middle 80% of its filled states, over all its element's atoms, and its marks are the means around their 10% and 90% points. Its count includes its share of the bonds, so a formally empty shell has one too.", "Energies are from the Fermi level, and states are counted down to −12 eV, or −17 for Sc 3d. A shell may have gaps between its marks, so its centre is a mean and needn't be a level. Weight in a distant band can pull a mark far out, and the centre too.", "Densities of states are of both spins, and are converged to about 5%, except beside narrow peaks and in dips. Those at the Fermi level are averaged over about 0.1 eV, so beside a steep edge they take in its tail.", "The rest of the states lies in shells that aren't named, such as most elements' outer s, or in no orbital, as between the atoms. Most metals' empty p shells aren't projected on, so their neighbours' counts and shares take in part of that weight.", "The d shell of Sc is wide enough to take in part of the neighbours' states, so its weight in the filled states and at the Fermi level can be too high.", "These states are calculated without spin–orbit coupling, which would split Ir 5d.", "The remaining notes are on the crystal's structure and ground state.", "r²SCAN puts the magnetic metals Cr, Fe and Co too low in energy beside many of their compounds, so one that has been made can seem unstable, most of all where that element is among its competing phases.", "r²SCAN can give a metal moments that are too large, or that the real one lacks, and can choose the wrong order."], "values": {"filled_shells": {"Sc 3d": {"electrons_per_atom": 2.0, "centre_eV": -2.82, "lower_mark_eV": -5.7, "upper_mark_eV": -0.6}, "Fe 3d": {"electrons_per_atom": 6.5, "centre_eV": -3.59, "lower_mark_eV": -5.9, "upper_mark_eV": -1.0}, "Ir 5d": {"electrons_per_atom": 7.9, "centre_eV": -3.13, "lower_mark_eV": -5.7, "upper_mark_eV": -0.7}}, "states_at_the_fermi_level_per_eV_per_atom": 0.86, "mean_states_per_eV_per_atom_in_ranges_from_the_fermi_level": {"−1.5 to 0 eV": 1.16, "−0.3 to 0 eV": 0.87, "0 to 0.3 eV": 0.77, "0 to 1.5 eV": 0.66}, "shares_at_the_fermi_level_percent": {"Ir 5d": 72, "Sc 3d": 7, "Fe 3d": 6, "the rest": 15}, "states_at_the_fermi_level_per_eV_per_atom_of_its_element": {"Sc 3d": 0.38, "Fe 3d": 0.58, "Ir 5d": 0.83}}, "structure": {"cell": {"a": 3.876, "c": 11.685}, "sites": [["Sc", "2g", 0, 0, 0.3314], ["Fe", "1a", 0, 0, 0], ["Ir", "1c", 0.5, 0.5, 0], ["Ir", "2e", 0, 0.5, 0.5], ["Ir", "2h", 0.5, 0.5, 0.3309], ["Ir", "4i", 0, 0.5, 0.1577]], "relaxed_in": "r²SCAN", "starting_structure": "a calculated one from the Alexandria database"}, "ground_state": {"method": "r²SCAN", "program": "our DFT code", "energy_above_hull_meV_per_atom": 27, "magnetic_order": "antiferromagnetic"}, "notes_on_the_results": {"notes": ["Within 1.5 eV of the Fermi level the density of states, per eV and atom and averaged over about 0.1 eV, is highest (1.44) at −1.00 eV. Within 1.5 eV of the Fermi level it is lowest (0.43) at +0.80 eV."]}, "run_times": {"this_property": ["Our DFT code, r²SCAN single point with density of states (24 atoms, 225 k-points, 1,377-point k-mesh for the density of states, spin-polarised): 11 min on 16 vCPUs (Intel Xeon)."]}}